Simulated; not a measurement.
{"formula": "Cs2CaTa6Cl18", "space_group": "R-3", "property": "electric field gradients and quadrupole couplings", "method": {"name": "r²SCAN", "program": "dft", "known_error": "In our tests on 74 crystals, 83 quadrupole couplings of various elements lay typically 10% from the measured ones, and within 25% four times in five, though small ones can be far off."}, "notes": ["The gradients are for atoms at rest. Vzz is the tensor's principal value of largest size. A coupling is the size of eQVzz/h, for the isotope's tabulated quadrupole moment Q (Stone, IAEA, INDC(NDS)-0833, 2021). A site's number counts its element's sites in the structure's order.", "Spin–orbit coupling is left out, which can move the gradients at and beside Ta. In our tests it moved some heavy elements' by next to nothing, and Bi's in Bi₂Se₃ by over half.", "The remaining notes are on the crystal's structure and ground state.", "The gap of a halide in r²SCAN is typically 25 to 35% too narrow, by our tests.", "With spin–orbit coupling a gap in r²SCAN is usually too narrow, so it needn't be nearer the real one than the gap without."], "caution": "Some of these results are doubtful; see the notes after them.", "structure": {"cell": {"a": 9.504, "c": 26.023}, "sites": [["Cs", "6c", 0, 0, 0.2754], ["Ca", "3a", 0, 0, 0], ["Ta", "18f", 0.041, 0.1922, 0.5451], ["Cl", "18f", 0.0144, 0.2453, 0.938], ["Cl", "18f", 0.0486, 0.2299, 0.392], ["Cl", "18f", 0.0544, 0.2578, 0.1662]], "relaxed_in": "r²SCAN", "starting_structure": "a calculated one from the Materials Cloud three-dimensional crystals database, as copied in the data set Massive Atomic Diversity"}, "values": {"sites": {"Cs": {"Vzz_1e21_V_per_m2": 1.55, "asymmetry": 0.0, "isotope": "133Cs", "quadrupole_coupling_size_MHz": 0.129, "highest_NQR_line_MHz": 0.028}, "Ca": {"Vzz_1e21_V_per_m2": -0.36, "asymmetry": 0.0, "isotope": "43Ca", "quadrupole_coupling_size_MHz": 0.352, "highest_NQR_line_MHz": 0.075}, "Ta": {"Vzz_1e21_V_per_m2": -18.7, "asymmetry": 0.0, "isotope": "181Ta", "quadrupole_coupling_size_MHz": 1430, "highest_NQR_line_MHz": 307}, "Cl1": {"Vzz_1e21_V_per_m2": 11.2, "asymmetry": 0.31, "Vzz_axis": "towards a neighbouring Ta", "isotope": "35Cl", "quadrupole_coupling_size_MHz": 22.0, "highest_NQR_line_MHz": 11.2}, "Cl2": {"Vzz_1e21_V_per_m2": -8.24, "asymmetry": 0.89, "Vzz_axis": "at 89° to its shortest bond (to Ta)", "isotope": "35Cl", "quadrupole_coupling_size_MHz": 16.3, "highest_NQR_line_MHz": 9.16}, "Cl3": {"Vzz_1e21_V_per_m2": -9.13, "asymmetry": 0.76, "Vzz_axis": "at 88° to its shortest bond (to Ta)", "isotope": "35Cl", "quadrupole_coupling_size_MHz": 18.0, "highest_NQR_line_MHz": 9.84}}}, "ground_state": {"method": "r²SCAN", "program": "dft", "energy_above_hull_meV_per_atom": 0, "magnetic_order": "none"}, "notes_on_the_results": {"notes": ["By Löwdin's projections, Cl1's p orbital along the axis of Vzz holds 1.74 electrons, and the two across it 1.90 each on average; Cl2's p orbital along the axis of Vzz holds 1.86 electrons, and the two across it 1.72 each on average; Cl3's p orbital along the axis of Vzz holds 1.87 electrons, and the two across it 1.71 each on average. These counts move charge from anions to cations, so they compare only between sites with like neighbours, and to about 0.03 electron. In our tests an imbalance of under 0.2 electron followed the gradient poorly.", "Where the asymmetry is near 1, Vzz's sign and axis say little."]}, "run_times": {"this_property": ["r²SCAN single point with electric field gradients (27 atoms, 4×4×4 k-mesh): 14 s on 16 vCPUs (AMD EPYC).", "r²SCAN single point (27 atoms, 4×4×4 k-mesh): 16 s on 16 vCPUs (AMD EPYC).", "Together these used 8.0 vCPU-minutes."]}}